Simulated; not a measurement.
{"formula": "TaW4", "space_group": "I4/m", "property": "orbital make-up of the electronic states", "method": {"name": "r²SCAN, with Löwdin's projections of the states", "program": "our DFT code", "known_error": "In our tests on 61 crystals, our DFT code and VASP agreed within 0.05 eV on a centre and 1 point on a share nine times in ten, but another choice of orbitals often changes a share by 10 to 60% of itself, and typically moves a centre by 0.1 eV, or by 0.3 for an early metal's d and 0.7 for a metal's p."}, "notes": ["Our DFT code projects the states on free atoms' orbitals, made orthogonal by Löwdin's method, and our own script averages over energy, so counts and shares are approximate.", "A shell's centre is the mean energy of the middle 80% of its filled states, over all its element's atoms, and its marks are the means around their 10% and 90% points. Its count includes its share of the bonds, so a formally empty shell has one too.", "Energies are from the Fermi level, and states are counted down to −17 eV. A shell may have gaps between its marks, so its centre is a mean and needn't be a level. Weight in a distant band can pull a mark far out, and the centre too.", "Densities of states are of both spins, and are converged to about 5%, except beside narrow peaks and in dips. Those at the Fermi level are averaged over about 0.1 eV, so beside a steep edge they take in its tail.", "The rest of the states lies in shells that aren't named, such as most elements' outer s, or in no orbital, as between the atoms. Most metals' empty p shells aren't projected on, so their neighbours' counts and shares take in part of that weight.", "These states are calculated without spin–orbit coupling, which would split Ta 5d and W 5d."], "structure": {"cell": {"a": 7.138, "c": 3.188}, "sites": [["Ta", "2a", 0, 0, 0], ["W", "8h", 0.197, 0.3988, 0]], "relaxed_in": "r²SCAN", "starting_structure": "a calculated one from the Alexandria database"}, "values": {"filled_shells": {"Ta 5d": {"electrons_per_atom": 4.0, "centre_eV": -2.6, "lower_mark_eV": -5.0, "upper_mark_eV": -0.8}, "W 5d": {"electrons_per_atom": 4.9, "centre_eV": -2.8, "lower_mark_eV": -5.0, "upper_mark_eV": -1.1}}, "states_at_the_fermi_level_per_eV_per_atom": 0.35, "mean_states_per_eV_per_atom_in_ranges_from_the_fermi_level": {"−1.5 to 0 eV": 0.78, "−0.3 to 0 eV": 0.36, "0 to 0.3 eV": 0.34, "0 to 1.5 eV": 0.48}, "shares_at_the_fermi_level_percent": {"W 5d": 62, "Ta 5d": 16, "the rest": 22}, "states_at_the_fermi_level_per_eV_per_atom_of_its_element": {"Ta 5d": 0.28, "W 5d": 0.27}}, "ground_state": {"method": "r²SCAN", "program": "our DFT code", "energy_above_hull_meV_per_atom": 3, "magnetic_order": "none"}, "notes_on_the_results": {"notes": ["Within 1.5 eV of the Fermi level the density of states, per eV and atom and averaged over about 0.1 eV, is highest (1.56) at the lower end of that range. Within 1.5 eV of the Fermi level it is lowest (0.33) at +0.20 eV."]}, "run_times": {"this_property": ["Our DFT code, r²SCAN single point with density of states (5 atoms, 12×12×12 k-mesh, 22×22×22 k-mesh for the density of states): 25 s on 16 vCPUs (AMD EPYC)."]}}